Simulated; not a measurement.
{"formula": "InTaSe2", "space_group": "P-6m2", "property": "plasma frequency and Fermi velocity", "method": {"name": "r²SCAN", "program": "The DFT code and BoltzTraP2 26.3.1", "known_error": "In our tests on 28 metals, its plasma frequencies missed the measured ones by 13% in the median and were mostly too high, most of all in the magnets Fe and FeSn, at 1.7 and 2.6 times the measured."}, "notes": ["BoltzTraP2 interpolated the bands from 160 irreducible k-points. The sums over the Fermi surface are at 300 K, without spin–orbit coupling. The plasma frequency is Drude's, unscreened. All electrons are taken to have one mean free path λ, which isn't calculated. Correlations that make electrons heavier are left out."], "structure": {"cell": {"a": 3.435, "c": 9.345}, "sites": [["In", "1a", 0, 0, 0], ["Ta", "1d", "1/3", "2/3", 0.5], ["Se", "2g", 0, 0, 0.3225]], "relaxed_in": "r²SCAN", "starting_structure": "a calculated one from the Materials Project"}, "values": {"plasma_frequency_eV": 3.59, "rms_fermi_velocity_1e5_m_per_s": 5.56, "resistivity_times_mean_free_path_1e-16_ohm_m2": 23.0, "lowest_plasma_frequency_eV": 2.96, "highest_plasma_frequency_eV": 3.87, "resistivity_times_mean_free_path_along_best_axis_1e-16_ohm_m2": 19.7, "resistivity_times_mean_free_path_along_worst_axis_1e-16_ohm_m2": 34.4}, "ground_state": {"method": "r²SCAN", "program": "dft", "energy_above_hull_meV_per_atom": 0, "magnetic_order": "none"}, "notes_on_the_results": {"notes": ["The plasma frequency is 3.87 eV in the ab plane and 2.96 along c, with a root mean square of 3.59.", "The resistivity times λ is 19.7 × 10⁻¹⁶ Ω m² in the ab plane and 34.4 along c, with a harmonic mean of 23.0."]}, "run_times": {"this_property": ["r²SCAN single point with band energies, 3 runs (4 atoms, 720 k-points): from 12 s (bands at 72 k-points) to 16 s (bands at 160 k-points) on 4 vCPUs, summing to 43 s.", "BoltzTraP2, band interpolation and Boltzmann transport, 2 runs (4 atoms, 2 bands): 4 s (72 irreducible k-points) and 5 s (160 irreducible k-points) on 4 vCPUs (AMD EPYC).", "Together these used 3.5 vCPU-minutes."]}}